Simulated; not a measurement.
{"material": "amorphous Ta₆₂Ba₁₅Zr₁₃Ge₁₀ oxide", "family": "optical oxide films and glasses", "design": {"base": "Ta", "second": "Ba", "second_percent": 15, "third": "Ge", "third_percent": 10, "fourth": "Zr", "fourth_percent": 13}, "nominal_atomic_percent": {"Ba": 4.75, "Ge": 3.16, "O": 68.35, "Ta": 19.62, "Zr": 4.11}, "method": "One cell of this glass, which learned potentials quenched from the melt and DFT then relaxed. One cell's values scatter about the glass's. Springs kept the hot anions from pairing. So fast a quench leaves more disorder than a real glass has, and the composition may really crystallise or unmix. VASP then calculated the cells in r²SCAN+rVV10 at one k-point, without spin. A cell counts as relaxed if no force is over 0.15 eV/Å. A learned potential proposes how the ions follow a strain or a field, and directions in which it slides are pinned. That can leave one cell's modulus a fifth too high. The moduli are Voigt's averages, an upper bound. Neighbours are counted within 1.32 times the cation's usual distance to its three nearest anions, and their means are over the cations. The mean bond length averages each kind of bond's median. The formation energy is from the elements' crystals and molecules, whose runs had their own cutoff and k-meshes, with no correction. The electrons' responses are plain r²SCAN's. The spectrum is of independent electrons on a finer mesh, with the empty bands raised by HSE06's shift. Tauc's line is fitted where α is 30,000 to 200,000 per cm, and no gap is given where it ends well below the cells' lowest transitions. The index is at 633 nm, from ε∞ in a finite field, with that spectrum's dispersion.", "check_against_measurements": {"summary": "Against measurements on dense films and bulk glasses of oxides and oxynitrides, this method's mean error, and its root-mean-square error in a change, were: density 1% low and 5% (45 cases); Young's modulus 18% low and 21% (29 cases); index 1% high and 3% (34 cases); dielectric constant κ 3% low and 37% (76 cases); Tauc gap 13% low and 23% (31 cases, and 1 with no value). Over amorphous materials of all sorts, they were 1% high and 2% for 50 bond lengths, and 1% high and 13% for 53 coordination numbers. No formation energy or thermal conductivity was compared.", "properties": {"density": {"bar": "met", "least_change_taken_as_resolved": "12%"}, "Young's modulus": {"bar": "missed, with an error in a change of 21% (23% among films), against a bar of 11% and 64% for predicting no change", "least_change_taken_as_resolved": "26%"}, "refractive index": {"bar": "missed, with an error in a change of 4.1% among films, against a bar of 3.5% and 19% for predicting no change", "least_change_taken_as_resolved": "7%"}, "dielectric constant κ": {"bar": "missed, with an error in a change of 37% (45% among films), against a bar of 15% and 90% for predicting no change", "least_change_taken_as_resolved": "57%"}, "Tauc gap": {"bar": "missed, with an error in a change of 23%, against a bar of 9% and 39% for predicting no change", "least_change_taken_as_resolved": "26%"}, "mean bond length": {"bar": "missed, with an error in a change of 2.7% among films, against a bar of 2% and 22% for predicting no change", "least_change_taken_as_resolved": "4%"}, "mean coordination number": {"bar": "missed, with an error in a change of 13% (15% among films), against a bar of 10% and 69% for predicting no change", "least_change_taken_as_resolved": "17%"}}}, "atoms_in_the_cell": {"Ba": 5, "Ge": 3, "O": 69, "Ta": 20, "Zr": 4}, "density_g_per_cm3": 6.906, "youngs_modulus_gpa": 78.741, "mean_coordination": 6.219, "mean_bond_length_angstrom": 2.177, "formation_energy_ev_per_atom": -3.072, "static_dielectric_constant": 16.184, "refractive_index": 2.017, "tauc_gap_ev": 4.857, "bulk_modulus_gpa": 58.338, "shear_modulus_gpa": 30.878, "electronic_dielectric_constant": 3.925, "hse06_gap_between_levels_at_gamma_ev": 4.5, "failures": [], "structure_from_the_learned_potential": {"cubic_cell_side_angstrom": 11.352, "positions_angstrom": {"Ba": [[1.079, 9.164, 4.738], [0.361, 2.818, 6.632], [8.351, 9.443, 8.074], [9.461, 1.857, 10.456], [5.661, 6.91, 4.157]], "Ge": [[5.185, 8.593, 11.125], [8.537, 0.892, 5.229], [7.692, 10.131, 0.787]], "O": [[3.436, 2.066, 2.487], [9.744, 2.064, 4.77], [0.73, 4.07, 0.602], [9.469, 4.727, 4.943], [5.311, 4.547, 2.746], [6.036, 10.023, 0.218], [2.793, 6.929, 4.921], [0.564, 6.012, 9.632], [2.663, 4.341, 3.142], [1.704, 10.738, 9.64], [5.668, 4.894, 10.995], [2.364, 7.332, 7.947], [6.728, 4.861, 5.626], [7.372, 1.697, 6.164], [1.57, 10.368, 2.301], [4.318, 7.959, 1.206], [3.052, 3.343, 10.79], [0.497, 9.19, 7.445], [7.903, 3.179, 2.68], [3.258, 10.983, 4.508], [4.965, 0.892, 6.987], [5.675, 2.202, 4.051], [2.84, 4.611, 8.627], [7.828, 0.114, 3.799], [7.182, 6.13, 1.595], [10.445, 2.073, 2.098], [9.034, 10.726, 5.863], [10.536, 7.898, 1.879], [3.434, 10.849, 0.755], [8.063, 4.223, 0.032], [5.081, 11.147, 2.648], [2.263, 1.235, 7.811], [8.161, 6.694, 6.684], [10.302, 10.547, 3.437], [10.692, 0.491, 8.316], [8.044, 9.084, 2.206], [5.936, 2.416, 1.026], [8.474, 7.182, 3.876], [1.229, 1.216, 3.348], [9.698, 5.116, 2.264], [11.324, 6.579, 4.358], [3.159, 10.096, 7.127], [5.787, 9.521, 8.197], [6.958, 9.084, 4.993], [1.325, 8.68, 0.095], [9.033, 7.028, 0.055], [8.034, 5.848, 9.02], [0.247, 3.243, 9.301], [10.976, 10.681, 0.592], [1.289, 1.188, 0.74], [1.888, 6.781, 2.391], [9.827, 8.521, 5.373], [8.748, 9.698, 10.829], [3.126, 2.289, 5.281], [7.468, 3.45, 8.018], [5.214, 2.566, 9.133], [1.127, 0.118, 6.015], [7.517, 0.667, 8.859], [7.939, 0.456, 1.123], [2.756, 5.924, 11.084], [4.684, 7.393, 6.802], [3.872, 8.598, 9.965], [6.372, 7.5, 10.498], [1.659, 4.911, 5.952], [5.215, 5.185, 8.122], [10.612, 8.315, 9.452], [4.277, 4.708, 5.358], [10.875, 6.474, 7.028], [0.292, 3.877, 3.598]], "Ta": [[7.529, 5.995, 10.747], [3.224, 0.664, 6.268], [11.237, 0.309, 2.34], [6.499, 1.733, 7.848], [7.002, 5.152, 7.353], [9.009, 6.802, 2.074], [1.372, 4.349, 10.195], [0.479, 7.392, 8.318], [3.221, 0.177, 2.704], [4.413, 4.082, 9.757], [1.608, 5.681, 4.204], [4.184, 8.785, 7.996], [9.745, 3.539, 3.448], [0.891, 11.03, 7.869], [9.634, 6.601, 5.519], [2.552, 7.35, 0.802], [8.514, 9.476, 4.247], [6.648, 4.046, 1.463], [4.254, 3.393, 4.031], [1.709, 10.758, 0.132]], "Zr": [[3.375, 5.762, 6.879], [6.507, 1.113, 2.534], [10.44, 8.714, 0.027], [1.467, 2.952, 2.096]]}}, "structure_relaxed_by_dft": {"cubic_cell_side_angstrom": 11.295, "positions_angstrom": {"Ba": [[1.067, 9.113, 4.677], [0.325, 2.852, 6.566], [8.233, 9.397, 8.057], [9.395, 1.895, 10.419], [5.596, 6.93, 4.114]], "Ge": [[5.184, 8.595, 11.078], [8.505, 0.877, 5.259], [7.684, 10.081, 0.818]], "O": [[3.479, 2.05, 2.454], [9.693, 2.043, 4.728], [0.689, 4.098, 0.601], [9.442, 4.678, 4.923], [5.304, 4.538, 2.733], [6.029, 10.035, 0.215], [2.782, 6.935, 4.834], [0.588, 6.119, 9.75], [2.684, 4.303, 3.086], [1.714, 10.651, 9.541], [5.661, 4.875, 10.964], [2.355, 7.301, 7.935], [6.693, 4.802, 5.612], [7.373, 1.662, 6.252], [1.56, 10.302, 2.256], [4.333, 7.902, 1.221], [2.932, 3.271, 10.723], [0.491, 9.118, 7.371], [7.872, 3.146, 2.647], [3.237, 10.899, 4.481], [4.922, 0.885, 6.981], [5.696, 2.198, 4.076], [2.73, 4.571, 8.549], [7.757, 0.091, 3.851], [7.161, 6.11, 1.572], [10.414, 2.073, 2.045], [9.057, 10.658, 5.871], [10.484, 7.9, 1.881], [3.451, 10.751, 0.741], [8.051, 4.198, 0.02], [5.082, 11.073, 2.654], [2.214, 1.239, 7.764], [8.091, 6.673, 6.639], [10.228, 10.496, 3.407], [10.598, 0.503, 8.286], [7.963, 9.012, 2.24], [5.908, 2.381, 1.009], [8.426, 7.146, 3.892], [1.26, 1.201, 3.28], [9.657, 5.097, 2.25], [11.271, 6.553, 4.307], [3.119, 10.035, 7.078], [5.684, 9.479, 8.295], [6.936, 9.036, 5.086], [1.339, 8.607, 0.043], [9.038, 6.963, 0.051], [8.023, 5.841, 8.948], [0.123, 3.323, 9.207], [10.955, 10.611, 0.549], [1.322, 1.18, 0.696], [1.925, 6.681, 2.226], [9.809, 8.453, 5.379], [8.727, 9.626, 10.803], [3.113, 2.279, 5.235], [7.393, 3.456, 8.039], [5.124, 2.618, 9.137], [1.089, 0.137, 5.959], [7.418, 0.665, 8.938], [7.982, 0.454, 1.185], [2.974, 5.807, 10.895], [4.667, 7.369, 6.77], [3.799, 8.491, 9.989], [6.377, 7.501, 10.45], [1.655, 4.898, 5.869], [5.124, 5.179, 8.101], [10.465, 8.293, 9.323], [4.257, 4.711, 5.321], [10.828, 6.341, 7.032], [0.319, 3.863, 3.537]], "Ta": [[7.514, 5.97, 10.682], [3.196, 0.656, 6.231], [11.172, 0.288, 2.29], [6.418, 1.732, 7.902], [6.927, 5.146, 7.336], [8.963, 6.789, 2.086], [1.3, 4.355, 10.128], [0.451, 7.365, 8.275], [3.215, 0.164, 2.676], [4.296, 4.136, 9.765], [1.614, 5.661, 4.113], [4.102, 8.718, 7.983], [9.706, 3.503, 3.393], [0.844, 10.98, 7.805], [9.592, 6.532, 5.51], [2.627, 7.264, 0.65], [8.474, 9.409, 4.277], [6.604, 4.029, 1.422], [4.26, 3.375, 4.008], [1.724, 10.686, 0.095]], "Zr": [[3.339, 5.731, 6.833], [6.498, 1.113, 2.543], [10.425, 8.624, 11.285], [1.499, 2.929, 2.032]]}}, "run_times": ["melt and quench on the learned potential PET-MAD-S 1.6 (with VASP's single points, to correct its pressure), 6 runs (101 to 104 atoms): 5,931 to 10,053 s each on 4 vCPUs (AMD EPYC).", "r²SCAN+rVV10 relaxation in VASP, 6 runs (101 to 104 atoms): 1,567 to 2,569 s each on 16 vCPUs (AMD EPYC, Intel Xeon).", "r²SCAN response to a field in VASP, 4 runs (101 to 102 atoms): 2,487 to 4,375 s each on 16 vCPUs (AMD EPYC).", "r²SCAN response to a field in VASP (again, by damped steps, as the Born charges had missed their sum rule) (101 atoms): 4,901 s on 16 vCPUs (AMD EPYC).", "r²SCAN+rVV10 force constants in VASP, 4 runs (101 to 102 atoms): 955 to 1,382 s each on 16 vCPUs (AMD EPYC, Intel Xeon).", "r²SCAN+rVV10 elastic constants in VASP, 6 runs (101 to 104 atoms): 1,592 to 2,926 s each on 16 vCPUs (AMD EPYC).", "HSE06 levels in VASP, 4 runs (101 to 102 atoms): 338 to 376 s each on 16 vCPUs (AMD EPYC).", "r²SCAN optical spectrum in VASP, 4 runs (101 to 102 atoms): 974 to 1,413 s each on 16 vCPUs (AMD EPYC)."]}